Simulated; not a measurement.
{"formula": "Co5NiPt2", "space_group": "Pbam", "property": "orbital make-up of the electronic states", "method": {"name": "r²SCAN, with Löwdin's projections of the states", "program": "our DFT code", "known_error": "In our tests on 61 crystals, our DFT code and VASP agreed within 0.05 eV on a centre and 1 point on a share nine times in ten, but another choice of orbitals often changes a share by 10 to 60% of itself, and typically moves a centre by 0.1 eV, or by 0.3 for an early metal's d and 0.7 for a metal's p."}, "notes": ["Our DFT code projects the states on free atoms' orbitals, made orthogonal by Löwdin's method, and our own script averages over energy, so counts and shares are approximate.", "A shell's centre is the mean energy of the middle 80% of its filled states, over all its element's atoms, and its marks are the means around their 10% and 90% points. Its count includes its share of the bonds, so a formally empty shell has one too.", "Energies are from the Fermi level, and states are counted down to −12 eV. A shell may have gaps between its marks, so its centre is a mean and needn't be a level. Weight in a distant band can pull a mark far out, and the centre too.", "Densities of states are of both spins, and are converged to about 5%, except beside narrow peaks and in dips. Those at the Fermi level are averaged over about 0.1 eV, so beside a steep edge they take in its tail.", "The rest of the states lies in shells that aren't named, such as most elements' outer s, or in no orbital, as between the atoms. Most metals' empty p shells aren't projected on, so their neighbours' counts and shares take in part of that weight.", "These states are calculated without spin–orbit coupling, which would split Pt 5d.", "The remaining notes are on the crystal's structure and ground state.", "r²SCAN puts the magnetic metals Cr, Fe and Co too low in energy beside many of their compounds, so one that has been made can seem unstable, most of all where that element is among its competing phases.", "r²SCAN can give a metal moments that are too large, or that the real one lacks, and can choose the wrong order."], "values": {"filled_shells": {"Co 3d": {"electrons_per_atom": 7.7, "centre_eV": -2.83, "lower_mark_eV": -5.2, "upper_mark_eV": -0.8}, "Ni 3d": {"electrons_per_atom": 8.8, "centre_eV": -2.22, "lower_mark_eV": -4.5, "upper_mark_eV": -0.8}, "Pt 5d": {"electrons_per_atom": 9.1, "centre_eV": -4.04, "lower_mark_eV": -6.0, "upper_mark_eV": -1.3}}, "states_at_the_fermi_level_per_eV_per_atom": 0.86, "mean_states_per_eV_per_atom_in_ranges_from_the_fermi_level": {"−1.5 to 0 eV": 1.18, "−0.3 to 0 eV": 0.91, "0 to 0.3 eV": 0.83, "0 to 1.5 eV": 1.0}, "shares_at_the_fermi_level_percent": {"Co 3d": 69, "Ni 3d": 10, "Pt 5d": 8, "the rest": 13}, "states_at_the_fermi_level_per_eV_per_atom_of_its_element": {"Co 3d": 0.95, "Ni 3d": 0.72, "Pt 5d": 0.28}}, "structure": {"cell": {"a": 5.169, "b": 10.349, "c": 3.615}, "sites": [["Co", "2a", 0, 0, 0], ["Co", "4g", 0.0032, 0.247, 0], ["Co", "4h", 0.2437, 0.8736, 0.5], ["Ni", "2c", 0, 0.5, 0], ["Pt", "4h", 0.2423, 0.6231, 0.5]], "relaxed_in": "r²SCAN", "starting_structure": "a calculated one from the Alexandria database"}, "ground_state": {"method": "r²SCAN", "program": "our DFT code", "energy_above_hull_meV_per_atom": 36, "magnetic_order": "ferromagnetic"}, "notes_on_the_results": {"notes": ["Within 1.5 eV of the Fermi level the density of states, per eV and atom and averaged over about 0.1 eV, is highest (2.09) at the lower end of that range. Within 1.5 eV of the Fermi level it is lowest (0.54) at the upper end of that range."]}, "run_times": {"this_property": ["Our DFT code, r²SCAN single point with density of states (16 atoms, 280 k-points, 1,638-point k-mesh for the density of states, spin-polarised): 2.0 min on 16 vCPUs (AMD EPYC)."]}}